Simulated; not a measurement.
{"formula": "Mg3Cu2Ga4", "space_group": "C2/m", "property": "relaxed structure and formation energy", "method": {"name": "r²SCAN", "program": "dft", "known_error": "On alloys and other crystals with few anions or none in our tests, it missed measured formation enthalpies by 0.05 eV per atom and volumes by 1.5% on average. Its competing phases and elements may have used any of our builds. Put on one zero, their energies agreed within 0.13 meV per atom in nine of ten, but about one magnetic run in fifty ended in another state."}, "notes": ["The hull is built from a list of measured and predicted phases of these elements, in the same method. Most of those were relaxed by a learned potential and then loosely by DFT, which in a few left the potential's cell as it was.", "In our tests the cohesive energies of 22 transition metals missed by 0.4 eV per atom on average, and a compound carries its elements' errors in proportion.", "The states at the Fermi level are averaged over about 0.1 eV.", "A label such as Mg1 counts that element's sites, in the structure's order.", "The formation energy is relative to hcp Mg, fcc Cu and α-Ga.", "Our list of phases has no other structure of this formula, so none was compared."], "caution": "Some of these results are doubtful; see the notes after them.", "structure": {"cell": {"a": 9.637, "b": 4.165, "c": 8.285, "beta": 114.6}, "sites": [["Mg", "2a", 0, 0, 0], ["Mg", "4i", 0.3192, 0, 0.37], ["Cu", "4i", 0.4104, 0, 0.7391], ["Ga", "4i", 0.021, 0, 0.3576], ["Ga", "4i", 0.2626, 0, 0.9156]], "relaxed_in": "r²SCAN", "before_relaxation": {"source": "a calculated one from the Alexandria database", "space_group": "C2/m", "cell": {"a": 9.724, "b": 4.267, "c": 7.959, "beta": 103.33}, "sites": [["Mg", "2a", 0, 0, 0], ["Mg", "4i", 0.3789, 0, 0.3012], ["Cu", "4i", 0.299, 0, 0.6146], ["Ga", "4i", 0.0781, 0, 0.3798], ["Ga", "4i", 0.2881, 0, 0.9207]]}}, "values": {"formation_energy_eV_per_atom": -0.15, "energy_above_hull_meV_per_atom": 50, "cohesive_energy_eV_per_atom": 2.85, "band_gap_eV": 0.0, "states_at_fermi_level_per_eV_per_atom": 0.28, "unenhanced_sommerfeld_coefficient_mJ_per_K2_per_mol_of_atoms": 0.67, "density_g_per_cm3": 5.26, "volume_Å3_per_atom": 16.8, "magnetic_order": "none", "dimensions_of_bonding": 3, "is_polar": false, "nearest_neighbours_Å": {"Cu–Ga": 2.42, "Mg–Cu": 2.81}, "neighbours": {"Mg1": "4 Cu at 2.86 Å, 8 Ga (2 at 2.88, 2 at 2.89 and 4 at 2.95 Å) and 2 Mg at 3.32 Å", "Mg2": "4 Cu (1 at 2.81, 2 at 2.90 and 1 at 3.09 Å), 7 Ga at 2.83 to 3.00 Å and 2 Mg at 3.25 and 3.32 Å", "Cu": "3 Ga (2 at 2.42 and 1 at 2.43 Å) and 6 Mg at 2.81 to 3.09 Å", "Ga1": "2 Cu at 2.42 Å, 2 Ga at 2.56 and 2.73 Å and 6 Mg (1 at 2.83, 3 at 2.88 and 2 at 2.98 Å)", "Ga2": "1 Cu at 2.43 Å, 3 Ga (2 at 2.58 and 1 at 2.73 Å) and 5 Mg (1 at 2.89, 2 at 2.95 and 2 at 3.00 Å)"}, "shortest_distances_of_other_pairs_Å": {"Cu–Cu": 3.93}, "lowest_mixture_of_other_formulas": [{"formula": "MgCuGa", "space_group": "Cmcm", "share_of_atoms": 0.667, "formation_energy_eV_per_atom": -0.224, "structure_is_from": "our own calculations"}, {"formula": "MgGa2", "space_group": "P6_3/mmc", "share_of_atoms": 0.333, "formation_energy_eV_per_atom": -0.149, "structure_is_from": "the Materials Project"}], "energy_above_that_mixture_meV_per_atom": 50}, "notes_on_the_results": {"notes": ["DFT reaches this structure both by itself and after a learned potential has taken the relaxation's first steps. No distortion of lower symmetry was looked for, except any that an order of spins or orbitals brings, so the crystal may be unstable against one.", "The crystal's relaxation moved far from the starting structure.", "No moments survive from a start with parallel spins."]}, "run_times": {"relaxation_and_ground_state": ["The learned potential PET-MAD, first guess at the structure, which DFT may not use (9 atoms): 17 s on 4 vCPUs (AMD EPYC).", "r²SCAN single point, 3 runs (9 atoms): from 9 s (60 k-points, spin-polarised) to 19 s (72 k-points, spin-polarised) on 4 vCPUs (Intel Xeon), summing to 44 s.", "r²SCAN single point, 2 runs (9 atoms): 7 s (240 k-points, spin-polarised, light settings) and 11 s (576 k-points) on 16 vCPUs (Intel Xeon).", "r²SCAN relaxation, 6 runs (9 atoms): from 7 s (98 k-points, 6 steps) to 38 s (288 k-points, 11 steps) on 16 vCPUs (Intel Xeon), summing to 2.2 min.", "r²SCAN single point with band energies (9 atoms, 288 k-points, bands at 432 k-points): 13 s on 16 vCPUs (Intel Xeon).", "Together these used 47 vCPU-minutes."]}}